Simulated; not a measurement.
{"formula": "BeSnF4", "space_group": "P2_1/m", "property": "orbital make-up of the electronic states", "method": {"name": "r²SCAN+rVV10, with Löwdin's projections of the states", "program": "our DFT code", "known_error": "In our tests on 61 crystals, our DFT code and VASP agreed within 0.05 eV on a centre and 1 point on a share nine times in ten, but another choice of orbitals often changes a share by 10 to 60% of itself, and typically moves a centre by 0.1 eV, or by 0.3 for an early metal's d and 0.7 for a metal's p."}, "notes": ["Our DFT code projects the states on free atoms' orbitals, made orthogonal by Löwdin's method, and our own script averages over energy, so counts and shares are approximate.", "A shell's centre is the mean energy of the middle 80% of its filled states, over all its element's atoms, and its marks are the means around their 10% and 90% points. Its count includes its share of the bonds, so a formally empty shell has one too.", "What a shell has below the lowest energy that is counted, as in the 2s bands of N, O and F, is left out, so its count can be short.", "Energies are from the valence-band top, and states are counted down to −12 eV, or −17 for Sn 5s. A shell may have gaps between its marks, so its centre is a mean and needn't be a level. Weight in a distant band can pull a mark far out, and the centre too.", "The shares of the highest filled and the lowest empty state are means over any states that are degenerate with them. Those within 0.3 eV can differ, since a flatter band nearby can outweigh that state.", "The rest of the states lies in shells that aren't named, such as most elements' outer s, or in no orbital, as between the atoms.", "These states are calculated without spin–orbit coupling, which would split Sn 5p.", "The remaining notes are on the crystal's structure and ground state.", "The gap of a halide in r²SCAN+rVV10 is typically 25 to 35% too narrow, by our tests."], "values": {"filled_shells": {"Sn 5s": {"electrons_per_atom": 1.7, "centre_eV": -2.73, "lower_mark_eV": -7.4, "upper_mark_eV": -0.2}, "Sn 5p": {"electrons_per_atom": 0.8, "centre_eV": -3.72, "lower_mark_eV": -6.1, "upper_mark_eV": -0.3}, "F 2p": {"electrons_per_atom": 5.6, "centre_eV": -4.1, "lower_mark_eV": -6.2, "upper_mark_eV": -2.8}}, "shares_within_0.3_eV_of_the_valence_band_top_percent": {"Sn 5s": 52, "F 2p": 32, "Sn 5p": 12, "the rest": 3}, "shares_within_0.3_eV_of_the_conduction_band_bottom_percent": {"Sn 5p": 75, "F 2p": 8, "Sn 5s": 2, "the rest": 15}, "shares_of_the_highest_filled_state_percent": {"Sn 5s": 55, "F 2p": 32, "Sn 5p": 9, "the rest": 3}, "shares_of_the_lowest_empty_state_percent": {"Sn 5p": 76, "F 2p": 8, "Sn 5s": 1, "the rest": 15}}, "structure": {"cell": {"a": 4.805, "b": 6.857, "c": 5.057, "beta": 94.58}, "sites": [["Be", "2e", 0.2317, 0.25, 0.0965], ["Sn", "2e", 0.7281, 0.25, 0.6254], ["F", "2e", 0.3494, 0.25, 0.8157], ["F", "2e", 0.9088, 0.25, 0.0338], ["F", "4f", 0.3298, 0.0708, 0.2628]], "relaxed_in": "r²SCAN+rVV10", "starting_structure": "a calculated one from the Alexandria database"}, "ground_state": {"method": "r²SCAN+rVV10", "program": "our DFT code", "energy_above_hull_meV_per_atom": 10, "magnetic_order": "none"}, "run_times": {"this_property": ["Our DFT code, r²SCAN+rVV10 single point with density of states (12 atoms, 120 k-points, 1,056-point k-mesh for the density of states): 29 s on 16 vCPUs (Intel Xeon)."]}}